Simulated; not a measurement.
{"formula": "NiNb2O6", "space_group": "Pbcn", "property": "relaxed structure and ground state", "method": {"name": "BLYP", "program": "dft", "in_general": "The crystal is relaxed with density functional theory in a plane-wave PAW code, using BLYP, a GGA functional, with spin. DFT starts from a learned potential's guess (PET-MAD or PET-OMat) where that lies near the starting structure, and from the starting structure too where the guess goes far. A few collinear magnetic orders are tried wherever a moment survives, and the relaxation keeps the starting symmetry unless such an order lowers it. All this is at 0 K, for perfectly ordered crystals, without zero-point energy, spin–orbit coupling, a Hubbard U or long-range dispersion forces."}, "caution": "Some of these results are doubtful; see the notes after them.", "values": {"volume_Å3_per_atom": 11.79, "density_g_per_cm3": 5.33, "formation_energy_eV_per_atom": -2.376, "band_gap_eV": 1.32, "least_direct_gap_eV": 1.32, "magnetic_order": "ferromagnetic", "net_spin_moment_μB_per_formula_unit": 2.0, "largest_atomic_spin_moment_μB": 1.55}, "structure": {"cell": {"a": 14.255, "b": 5.823, "c": 5.112}, "sites": [["Ni", "4c", 0, 0.1501, 0.25], ["Nb", "8d", 0.159, 0.32, 0.7495], ["O", "8d", 0.0778, 0.1187, 0.9111], ["O", "8d", 0.0953, 0.3912, 0.426], ["O", "8d", 0.2444, 0.3725, 0.0812]], "relaxed_in": "BLYP", "starting_structure": "a measured one from the Crystallography Open Database", "before_relaxation": {"space_group": "Pbcn", "cell": {"a": 14.032, "b": 5.687, "c": 5.033}, "sites": [["Ni", "4c", 0, 0.1554, 0.25], ["Nb", "8d", 0.1591, 0.319, 0.745], ["O", "8d", 0.079, 0.117, 0.912], ["O", "8d", 0.094, 0.391, 0.425], ["O", "8d", 0.243, 0.378, 0.078]]}}, "measured": ["Measured at an unlisted temperature: a = 14.032 Å, b = 5.687 Å and c = 5.033 Å (Wichmann and Müller-Buschbaum, Zeitschrift für anorganische und allgemeine Chemie, 1983; COD 2002316). The relaxed volume is 5.7% larger. In the measured cell, the relaxed fractional coordinates put every atom within 0.04 Å of its measured place."], "notes_on_the_results": {"notes": ["Relaxed NiNb₂O₆: space group Pbcn, 36 atoms in the primitive cell, 11.79 Å³ per atom, 5.33 g/cm³", "Neighbours: Ni has 6 O (2 at 2.07, 2 at 2.09 and 2 at 2.15 Å) [NiO₆ octahedron, angles 83 to 98°]. Nb has 6 O at 1.84 to 2.33 Å [NbO₆ octahedron, uneven bonds, angles 76 to 106°]. O1 has 1 Nb at 1.84 Å and 2 Ni at 2.07 and 2.09 Å. O2 has 2 Nb at 1.93 and 2.11 Å and 1 Ni at 2.15 Å. O3 has 3 Nb (1 at 1.97, 1 at 2.11 and 1 at 2.33 Å). The shortest Ni–Ni distance is 3.10 Å, Nb–Nb 3.31 Å and Ni–Nb 3.55 Å.", "Formation energy: −2.376 eV per atom, from ferromagnetic fcc Ni (space group Fm-3m), bcc Nb (space group Im-3m) and O₂ molecules.", "Magnetism: undecided, since the lowest states are too close to rank with confidence. One has opposed spins and no net moment, and the results here are for another, which is ferromagnetic, with a net moment of 2.00 μB per formula unit (μ₀M = 0.220 T). The moments within atomic spheres, whose radii are about 0.4 of each atom's shortest bond and so grow with it, are Ni 1.55, O1 0.09, O2 0.04 μB.", "No state is clearly lower than this one, of those found from 12 collinear starts. On the structure relaxed from parallel spins, rougher runs with fewer k-points give the states these energies in meV per Ni, by the share of Ni–Ni pairs that are opposed: none at 3.10 Å, all at 4.81 Å, all at 5.82 Å and half at 7.66 Å, −0.7; none at 3.10 Å, none at 4.81 Å, none at 5.82 Å and all at 7.66 Å, −0.2; none at 3.10 Å, none at 4.81 Å, none at 5.82 Å and half at 7.66 Å, −0.1; parallel, 0; all at 3.10 Å, all at 4.81 Å, none at 5.82 Å and none at 7.66 Å, +2.3. With the full k-points, and relaxed only where that promised a gain, the best other state lies 0.7 meV per Ni lower. That is within these runs' error, and here parallel spins are shown. The gap depends on the order: in BLYP and on the same k-points, the other state, with opposed spins and no net moment, has a gap that is 0.06 eV wider. The list leaves out further states, from +0.7 up.", "Band gap (BLYP): 1.32 eV, direct, at a point near k = (0, 0, 0.11). Both edges belong to the minority spin. The valence bands are as high at a point near k = (0, 0.33, 0.17), to within 0.01 eV. Here k is in the reciprocal axes of the conventional cell."]}, "run_times": {"this_calculation": ["The learned potential PET-OMat, first guess at the structure, which DFT may not use (36 atoms): 10 s on 4 vCPUs (AMD EPYC).", "BLYP single point, 9 runs (36 atoms): from 12 s (18 k-points, light settings) to 39 s (24 k-points, spin-polarised) on 4 vCPUs (AMD EPYC), summing to 4.2 min.", "BLYP single point, 10 runs (spin-polarised): from 24 s (72 atoms, 8 k-points, light settings) to 2.5 min (36 atoms, 96 k-points) on 16 vCPUs (Intel Xeon), summing to 9.4 min.", "BLYP relaxation (36 atoms, 24 k-points, spin-polarised, 8 steps): 40 s on 16 vCPUs (Intel Xeon).", "BLYP single point with band energies, 2 runs (36 atoms, 96 k-points, spin-polarised): 36 s (bands at 29 k-points) and 48 s (bands at 50 k-points) on 16 vCPUs (Intel Xeon).", "Together these used 3.4 vCPU-hours."]}}